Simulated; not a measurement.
{"formula": "Cu2GaTeS2", "space_group": "Cc", "property": "Bader charges", "method": {"name": "r²SCAN, with Bader's analysis of the density", "program": "our DFT code", "known_error": "In our tests on over 100 crystals, our DFT code's and VASP's mean charges of an element differed by 0.01 e in the median, and by about 0.3 e at most, in perchlorates, where our DFT code's match a calculation with all the electrons."}, "notes": ["A Bader charge is not an oxidation state: in a salt it's usually smaller, and in an alloy it also counts how the atoms share the space.", "Our own script averages the atoms' charges, and gives any maximum of the density on a bond between two like atoms of a non-metal or metalloid to those atoms.", "Electrons between the atoms, as in an electride, count as an atom's unless the density has a maximum there.", "The values leave out spin–orbit coupling."], "structure": {"cell": {"a": 6.741, "b": 11.556, "c": 6.743, "beta": 109.15}, "sites": [["Cu", "4a", 0, 0.08, 0], ["Cu", "4a", 0.0594, 0.2305, 0.5033], ["Ga", "4a", 0.0633, 0.399, 0.0409], ["Te", "4a", 0.4066, 0.0917, 0.1321], ["S", "4a", 0.4142, 0.2572, 0.6458], ["S", "4a", 0.4194, 0.4159, 0.1446]], "relaxed_in": "r²SCAN", "starting_structure": "a calculated one from the Open Quantum Materials Database"}, "values": {"mean_charges_e": {"Cu": 0.53, "Ga": 0.99, "Te": -0.4, "S": -0.83}, "mean_basin_volumes_Å3": {"Cu": 14.1, "Ga": 14.6, "Te": 33.6, "S": 23.8}}, "ground_state": {"method": "r²SCAN", "program": "our DFT code", "energy_above_hull_meV_per_atom": 64, "magnetic_order": "none"}, "run_times": {"this_property": ["Our DFT code, r²SCAN single point with Bader charges (12 atoms, 448 k-points): 42 s on 16 vCPUs (AMD EPYC)."]}}